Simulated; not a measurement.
{"formula": "CaScSb", "space_group": "I4/mmm", "property": "plasma frequency and Fermi velocity", "method": {"name": "r²SCAN+rVV10", "program": "The DFT code and BoltzTraP2 26.3.1", "known_error": "In our tests on 28 metals, its plasma frequencies missed the measured ones by 13% in the median and were mostly too high, most of all in the magnets Fe and FeSn, at 1.7 and 2.6 times the measured."}, "notes": ["BoltzTraP2 interpolated the bands from 278 irreducible k-points. The sums over the Fermi surface are at 300 K, without spin–orbit coupling. The plasma frequency is Drude's, unscreened. All electrons are taken to have one mean free path λ, which isn't calculated. Correlations that make electrons heavier are left out.", "These are the figures of the magnetic order that is given, and can change much with that order.", "The remaining notes are on the crystal's structure and ground state.", "r²SCAN+rVV10 can give a metal moments that are too large, or that the real one lacks, and can choose the wrong order."], "caution": "The crystal's structure or ground state is in some doubt; see the notes after the results.", "values": {"plasma_frequency_eV": 2.41, "rms_fermi_velocity_1e5_m_per_s": 3.57, "resistivity_times_mean_free_path_1e-16_ohm_m2": 32.9, "lowest_plasma_frequency_eV": 1.18, "highest_plasma_frequency_eV": 2.83, "resistivity_times_mean_free_path_along_best_axis_1e-16_ohm_m2": 24.6, "resistivity_times_mean_free_path_along_worst_axis_1e-16_ohm_m2": 102, "spin_polarisation_of_current_percent": 38}, "structure": {"cell": {"a": 4.506, "c": 16.161}, "sites": [["Ca", "4e", 0, 0, 0.1716], ["Sc", "4c", 0, 0.5, 0], ["Sb", "4e", 0, 0, 0.3712]], "relaxed_in": "r²SCAN+rVV10", "starting_structure": "a calculated one, made by putting other elements into a structure from the Materials Project or the Crystallography Open Database and relaxing it with the learned potential PET-OMat"}, "ground_state": {"method": "r²SCAN+rVV10", "program": "dft", "energy_above_hull_meV_per_atom": 0, "magnetic_order": "ferromagnetic", "kind_of_order_is_decided_in_this_method": false}, "notes_on_the_results": {"notes": ["The plasma frequency is 2.83 eV in the ab plane and 1.18 along c, with a root mean square of 2.41.", "The resistivity times λ is 24.6 × 10⁻¹⁶ Ω m² in the ab plane and 102 along c, with a harmonic mean of 32.9.", "The mean plasma frequency is 2.00 eV for the majority spin and 1.34 eV for the minority spin, which add in squares. In these sums the two spins have 0.36 and 0.12 states per eV and atom, with root-mean-square velocities of 3.44 and 3.94 × 10⁵ m/s. With one relaxation time, the current's spin polarisation is 38%, in favour of the majority spin.", "The remaining notes are on the crystal's structure and ground state.", "The magnetic order is undecided, since the lowest states are too close to rank with confidence."]}, "run_times": {"this_property": ["r²SCAN+rVV10 single point with band energies, 5 runs (6 atoms, 512 k-points, spin-polarised): from 11 s (bands at 48 k-points) to 27 s (bands at 320 k-points) on 16 vCPUs (AMD EPYC), summing to 97 s.", "BoltzTraP2, band interpolation and Boltzmann transport, 3 runs (6 atoms, 9 bands): from 4 s (48 irreducible k-points) to 4 s (278 irreducible k-points) on 4 vCPUs (AMD EPYC), summing to 12 s.", "Together these used 27 vCPU-minutes."]}}